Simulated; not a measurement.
{"formula": "V12RhGa3", "space_group": "Pmmm", "property": "plasma frequency and Fermi velocity", "method": {"name": "r²SCAN", "program": "The DFT code and BoltzTraP2 26.3.1", "known_error": "In our tests on 28 metals, its plasma frequencies missed the measured ones by 13% in the median and were mostly too high, most of all in the magnets Fe and FeSn, at 1.7 and 2.6 times the measured."}, "notes": ["BoltzTraP2 interpolated the bands from 1980 irreducible k-points. The sums over the Fermi surface are at 300 K, without spin–orbit coupling. The plasma frequency is Drude's, unscreened. All electrons are taken to have one mean free path λ, which isn't calculated. Correlations that make electrons heavier are left out.", "These are the figures of the magnetic order that is given, and can change much with that order."], "caution": "The crystal's structure or ground state is in some doubt; see the notes after the results.", "structure": {"cell": {"a": 4.743, "b": 4.77, "c": 9.531}, "sites": [["V", "2i", 0.252, 0, 0], ["V", "2j", 0.2513, 0, 0.5], ["V", "2r", 0, 0.5, 0.1196], ["V", "2r", 0, 0.5, 0.369], ["V", "4v", 0.5, 0.2546, 0.249], ["Rh", "1f", 0.5, 0.5, 0], ["Ga", "1h", 0.5, 0.5, 0.5], ["Ga", "2q", 0, 0, 0.2505]], "relaxed_in": "r²SCAN", "starting_structure": "a calculated one from the Alexandria database"}, "values": {"plasma_frequency_eV": 1.89, "rms_fermi_velocity_1e5_m_per_s": 1.29, "resistivity_times_mean_free_path_1e-16_ohm_m2": 19.8, "lowest_plasma_frequency_eV": 1.82, "highest_plasma_frequency_eV": 1.95, "resistivity_times_mean_free_path_along_best_axis_1e-16_ohm_m2": 19.1, "resistivity_times_mean_free_path_along_worst_axis_1e-16_ohm_m2": 20.4}, "ground_state": {"method": "r²SCAN", "program": "dft", "energy_above_hull_meV_per_atom": 24, "magnetic_order": "antiferromagnetic"}, "notes_on_the_results": {"notes": ["The plasma frequency is 1.95 eV along b, 1.89 along a and 1.82 along c, with a root mean square of 1.89. On their own k-mesh, these sums have 1.10 states per eV and atom at the Fermi level.", "The resistivity times λ is 19.1 × 10⁻¹⁶ Ω m² along b, 19.9 along a and 20.4 along c, with a harmonic mean of 19.8.", "The remaining notes are on the crystal's structure and ground state.", "DFT often gives a metal weak moments that the real one lacks, so this one's may not be real.", "In its magnetic order, a distortion strains the crystal by up to 0.5% and shifts atoms by up to 0.05 Å, which is averaged out in the structure that is given."]}, "run_times": {"this_property": ["r²SCAN single point with band energies, 11 runs (16 atoms, 448 k-points, spin-polarised): from 98 s (bands at 320 k-points) to 2.9 min (bands at 495 k-points) on 16 vCPUs (AMD EPYC), summing to 27 min.", "BoltzTraP2, band interpolation and Boltzmann transport, 4 runs (16 atoms, 22 bands): from 5 s (111 irreducible k-points) to 20 s (1,980 irreducible k-points) on 4 vCPUs (AMD EPYC), summing to 38 s.", "Together these used 7.3 vCPU-hours."]}}